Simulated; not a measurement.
{"conductor": "NbP (TaAs type)", "space_group": "I4_1md (109)", "shape": "a free-standing (112) film whose faces are the two unlike sides of one cut, with the upper ending in Nb", "atoms_in_the_bare_cut's_repeat": "Nb6P6", "cover_on_the_upper_face": "H", "nominal_thickness_nm_at_r²SCAN's_lattice": 0.66, "series": ["The (112) films of NbP (TaAs type) whose faces are the two unlike sides of one cut, with the upper ending in Nb, with H on the upper face", "Covers on the 0.66 nm (112) film of NbP (TaAs type) whose faces are the two unlike sides of one cut, with the upper ending in Nb"], "about": "The ballistic conductance counts the channels that are open along the current, with the atoms at rest. It's the most that this perfect periodic structure could pass, with ideal contacts, and isn't a resistivity: a real line conducts far less once it's longer than a mean free path, and roughness can scatter its surface's states most.", "method": "Plane-wave PAW DFT in VASP, in r²SCAN, PBEsol, RPBE and PBEsol+SOC, at 450 eV, with the datasets H, P and Nb_pv, about 13 Å of vacuum and no dipole correction. The structure is r²SCAN's, and in PBEsol and RPBE it's scaled evenly to that method's own bulk volume, without being relaxed again. PBEsol+SOC adds spin–orbit coupling to PBEsol's converged potential, without further self-consistency. The self-consistent run, which gives the work function, has a Gaussian smearing of 0.06 eV, and k-points that span 60 Å or more. In its fixed potential we took the bands and their slopes at 260 k-points in r²SCAN. Our own script then continued each level linearly across its cell of that mesh, found the chemical potential at 300 K, and averaged the number of open channels over the electrons' energies. The bulk's values are calculated likewise, along the same direction, with our tests' finer mesh and shorter step, which may still leave them a few per cent too high. The nominal thickness is that of a layer that holds the conductor's atoms at the bulk's mean volume for an atom. The adsorption energy is over the bare film and half of a molecule of H2, at 0 K and with no zero-point energy, so a negative one binds. 1 fΩ m² is 10⁻¹⁵ Ω m², and one quantum is 77.5 µS.", "structure_found_by": "It's a flat cut through the crystal. It keeps r²SCAN's bulk lattice along its plane, in the shortest repeat. PBEsol relaxed all its atoms, both as cut and from a shaken start with no symmetry. The shaken one ended no lower, to within 5 meV, so r²SCAN then relaxed the other. Longer repeats and other packings weren't searched, so it needn't be the lowest form, and a real film might reconstruct or break up. One H atom in each repeat was then set on the upper face at 6 places in turn, and the whole film was shaken and relaxed in PBEsol. Those ended up to 1.06 eV apart, and r²SCAN relaxed the lowest, in any symmetry that it nearly had and that cost it no energy. Other coverages, other orders and starts beneath the face weren't tried. The cover has one atom in each repeat of the bare film, or 3.4 per nm². It's perfectly ordered, so it changes the bands but scatters nothing. Its atoms lie 4.7 Å apart, in rows that are 6.2 Å apart and run at 0° to [1-10] and 90° to [11-1]. r²SCAN's relaxation has 0.1 eV of smearing, and k-points that span 40 Å or more. With those it also tried a start with parallel moments and one with mixed signs. No moment of 0.1 μB stayed that lowers the cell by 3 meV, so the final runs start with no spin. The bare film, with which it's compared, is magnetic.", "tests": "Our sums gave free electrons' exact conductance within 1% in one, two and three dimensions, but they can miscount at a node or a small gap, usually upwards, unless the mesh there is very fine. Several metals' bulk conductances are within about 1% of those that a second code, our DFT code, gave by another method, and CoSi's and CuAl2's within 3%. A finer mesh moved most tested bulks' by at most about 1%. In seven films, of Cu, Ru, Mo, NiAl, MoP, CoSi and NbAs, a cutoff of 600 eV, 5 Å more vacuum, denser k-points or a finer mesh for the bands moved r²SCAN's conductance by at most 1.1%, its excess energy by 0.4% and its work function by 0.03 eV (0.7%). ", "lab_check": "The conductance hasn't been checked against measurements. The work functions missed our check, on 24 clean faces of ten elements, in films of 1.5 nm or more, against Derry, Kern and Worth's recommended values (as arXiv:1902.07811 quotes them). On average r²SCAN's were 0.28 eV (5.9%) off, PBEsol's 0.20 eV (4.2%) and RPBE's 0.41 eV (8.7%), mostly too low, where our mark was 5%. Their changes between faces were 38 to 43% off, against a mark of 35%, though about 89% had the right sign.", "doubts": ["Some of these results are doubtful; see the notes after them."], "results": {"r²SCAN": {"ballistic_conductance_along": {"[1-10]": {"in_quanta_of_2e2_over_h_per_nm_of_width": 2.31, "per_area_of_the_cross_section_per_fOhm_m2": 0.273, "the_bulk's_per_fOhm_m2": 0.0623, "over_the_bulk's": 4.38, "over_the_bare_film's": 1.91, "quanta_with_the_chemical_potential_shifted_by_eV": {"-0.2": 1.08, "-0.1": 1.88, "+0.1": 3.58, "+0.2": 4.07}, "conductivity_over_the_bulk's_if_all_states_had_one_lifetime": 1.84}, "[11-1]": {"in_quanta_of_2e2_over_h_per_nm_of_width": 1.76, "per_area_of_the_cross_section_per_fOhm_m2": 0.208, "the_bulk's_per_fOhm_m2": 0.035, "over_the_bulk's": 5.95, "over_the_bare_film's": 1.37, "quanta_with_the_chemical_potential_shifted_by_eV": {"-0.2": 1.89, "-0.1": 2.21, "+0.1": 2.49, "+0.2": 2.44}, "conductivity_over_the_bulk's_if_all_states_had_one_lifetime": 3.63}}, "density_of_states_at_the_chemical_potential_per_eV_and_atom_of_the_conductor": 0.55, "the_bulk's_density_of_states": 0.0444, "mean_of_the_two_faces'_work_functions_eV": 4.22, "adsorption_energy_eV_per_atom": -0.86}, "PBEsol": {"lengths_scaled_by": 0.9912, "ballistic_conductance_along": {"[1-10]": {"in_quanta_of_2e2_over_h_per_nm_of_width": 2.68, "per_area_of_the_cross_section_per_fOhm_m2": 0.319, "the_bulk's_per_fOhm_m2": 0.0672, "over_the_bulk's": 4.75, "over_the_bare_film's": 0.576, "quanta_with_the_chemical_potential_shifted_by_eV": {"-0.2": 1.78, "-0.1": 2.22, "+0.1": 3.88, "+0.2": 3.88}, "conductivity_over_the_bulk's_if_all_states_had_one_lifetime": 2.0}, "[11-1]": {"in_quanta_of_2e2_over_h_per_nm_of_width": 2.06, "per_area_of_the_cross_section_per_fOhm_m2": 0.245, "the_bulk's_per_fOhm_m2": 0.0378, "over_the_bulk's": 6.5, "over_the_bare_film's": 0.605, "quanta_with_the_chemical_potential_shifted_by_eV": {"-0.2": 1.99, "-0.1": 2.28, "+0.1": 2.74, "+0.2": 2.32}, "conductivity_over_the_bulk's_if_all_states_had_one_lifetime": 3.8}}, "density_of_states_at_the_chemical_potential_per_eV_and_atom_of_the_conductor": 0.646, "the_bulk's_density_of_states": 0.0478, "mean_of_the_two_faces'_work_functions_eV": 4.32, "adsorption_energy_eV_per_atom": -1.05}, "RPBE": {"lengths_scaled_by": 1.0047, "ballistic_conductance_along": {"[1-10]": {"in_quanta_of_2e2_over_h_per_nm_of_width": 2.55, "per_area_of_the_cross_section_per_fOhm_m2": 0.3, "the_bulk's_per_fOhm_m2": 0.0644, "over_the_bulk's": 4.65, "over_the_bare_film's": 0.733, "quanta_with_the_chemical_potential_shifted_by_eV": {"-0.2": 1.58, "-0.1": 1.9, "+0.1": 3.74, "+0.2": 3.68}, "conductivity_over_the_bulk's_if_all_states_had_one_lifetime": 1.9}, "[11-1]": {"in_quanta_of_2e2_over_h_per_nm_of_width": 1.97, "per_area_of_the_cross_section_per_fOhm_m2": 0.231, "the_bulk's_per_fOhm_m2": 0.0364, "over_the_bulk's": 6.35, "over_the_bare_film's": 0.585, "quanta_with_the_chemical_potential_shifted_by_eV": {"-0.2": 2.03, "-0.1": 2.18, "+0.1": 2.63, "+0.2": 2.23}, "conductivity_over_the_bulk's_if_all_states_had_one_lifetime": 3.74}}, "density_of_states_at_the_chemical_potential_per_eV_and_atom_of_the_conductor": 0.677, "the_bulk's_density_of_states": 0.0503, "mean_of_the_two_faces'_work_functions_eV": 4.1, "adsorption_energy_eV_per_atom": -0.76}, "PBEsol+SOC": {"lengths_scaled_by": 0.9912, "ballistic_conductance_along": {"[1-10]": {"in_quanta_of_2e2_over_h_per_nm_of_width": 2.65, "per_area_of_the_cross_section_per_fOhm_m2": 0.316, "the_bulk's_per_fOhm_m2": 0.0602, "over_the_bulk's": 5.24, "over_the_bare_film's": 0.58, "quanta_with_the_chemical_potential_shifted_by_eV": {"-0.2": 1.78, "-0.1": 2.19, "+0.1": 3.84, "+0.2": 3.86}, "conductivity_over_the_bulk's_if_all_states_had_one_lifetime": 2.32}, "[11-1]": {"in_quanta_of_2e2_over_h_per_nm_of_width": 1.96, "per_area_of_the_cross_section_per_fOhm_m2": 0.233, "the_bulk's_per_fOhm_m2": 0.0344, "over_the_bulk's": 6.79, "over_the_bare_film's": 0.627, "quanta_with_the_chemical_potential_shifted_by_eV": {"-0.2": 1.97, "-0.1": 2.25, "+0.1": 2.57, "+0.2": 2.26}, "conductivity_over_the_bulk's_if_all_states_had_one_lifetime": 4.26}}, "density_of_states_at_the_chemical_potential_per_eV_and_atom_of_the_conductor": 0.643, "the_bulk's_density_of_states": 0.0472}}, "agreement_on_the_conductance_per_area": {"[1-10]": {"range_across_methods_as_percent_of_their_mean": 15, "it_is": "above the bulk's in every method"}, "[11-1]": {"range_across_methods_as_percent_of_their_mean": 16, "it_is": "above the bulk's in every method"}}, "inside_the_film": {"about": "In r²SCAN. The shares of the conductance along [1-10] weigh each state by its projections on the atoms' spheres, which favour d orbitals.", "layers": 6, "spacings_of_the_top_layers_in_the_bulk_and_here_A": [[0.363, 0.125], [1.827, 1.94], [0.363, 0.374]], "the_cover": {"atoms_per_nm2": 3.4, "height_over_the_conductor's_highest_atom_A": 1.01, "bonds_within_1.25_times_its_shortest_A": {"Nb": [1.94, 1.96]}, "percent_of_the_conductance": 0.1}, "percent_of_the_conductance_by_layer_from_the_top": [["Nb2", 41.7], ["P2", 2.4], ["Nb2", 17.1], ["P2", 0.9], ["Nb2", 35.1], ["P2", 2.8]]}, "structure_in_r²SCAN": {"repeat_A": [[4.7377, 0.0, 0.0], [0.0, 6.2069, 0.0]], "currents'_directions": {"[1-10]": [1.0, 0.0, 0.0], "[11-1]": [0.0, -1.0, 0.0]}, "atoms_A": [["P", 1.22, 3.874, 7.484], ["P", 2.51, 0.764, 7.465], ["Nb", 3.634, 4.78, 7.969], ["Nb", 0.091, 1.677, 7.945], ["P", 3.655, 2.997, 9.687], ["P", 0.076, -0.097, 9.694], ["Nb", 1.286, 3.894, 10.07], ["Nb", 2.451, 0.788, 10.058], ["P", 1.288, 2.129, 11.939], ["P", 2.428, 5.227, 12.069], ["Nb", 3.664, 2.967, 12.128], ["Nb", 0.016, 0.014, 12.129], ["H", -1.043, 1.32, 13.143]]}, "notes_on_the_results": {"doubts": ["In r²SCAN the conductance changes by over half within 0.1 eV of the chemical potential, so a small error in the levels would move it much.", "Of the bare film. It has moments in r²SCAN, unlike the bulk in these runs. r²SCAN tends to overestimate a metal's moments, so they may be too large or spurious.", "Of the bare film. The methods differ by over half on the largest moment, which is part of their spread."]}, "run_times": ["r²SCAN relaxation of a bulk crystal, in VASP, 2 runs (4 atoms): 45 to 303 s each on 16 vCPUs (AMD EPYC, Intel Xeon).", "r²SCAN bands of a bulk crystal, in VASP (4 atoms): 7,764 s on 32 vCPUs (AMD EPYC).", "PBEsol relaxation of a bulk crystal, in VASP, 2 runs (4 atoms): 20 to 93 s each on 16 vCPUs (AMD EPYC).", "PBEsol bands of a bulk crystal, in VASP (4 atoms): 2,304 s on 32 vCPUs (AMD EPYC).", "RPBE relaxation of a bulk crystal, in VASP, 2 runs (4 atoms): 23 to 115 s each on 16 vCPUs (AMD EPYC).", "RPBE bands of a bulk crystal, in VASP (4 atoms): 3,705 s on 32 vCPUs (AMD EPYC).", "PBEsol bands with spin–orbit coupling of a bulk crystal, in VASP (4 atoms): 16,345 s on 32 vCPUs (Intel Xeon).", "PBEsol relaxation of a film, in VASP, 9 runs (12 to 13 atoms): 269 to 2,467 s each on 16 vCPUs (AMD EPYC, Intel Xeon).", "r²SCAN relaxation of a film, in VASP, 3 runs (12 to 13 atoms): 904 to 2,641 s each on 16 vCPUs (Intel Xeon).", "r²SCAN single point of a film, in VASP, 6 runs (12 to 13 atoms): 799 to 1,855 s each on 16 vCPUs (AMD EPYC, Intel Xeon).", "r²SCAN bands of a film, in VASP, 2 runs (12 to 13 atoms): 3,979 to 4,108 s each on 16 vCPUs (Intel Xeon).", "r²SCAN single point of a bulk crystal, in VASP (4 atoms): 1,030 s on 16 vCPUs (AMD EPYC).", "PBEsol bands of a film, in VASP, 2 runs (12 to 13 atoms): 2,097 to 2,286 s each on 16 vCPUs (AMD EPYC, Intel Xeon).", "PBEsol single point of a film, in VASP, 2 runs (12 atoms): 429 to 548 s each on 16 vCPUs (AMD EPYC, Intel Xeon).", "PBEsol single point of a bulk crystal, in VASP (4 atoms): 200 s on 16 vCPUs (Intel Xeon).", "RPBE bands of a film, in VASP, 2 runs (12 to 13 atoms): 2,030 to 2,668 s each on 16 vCPUs (AMD EPYC).", "RPBE single point of a film, in VASP, 2 runs (12 atoms): 465 to 506 s each on 16 vCPUs (AMD EPYC).", "RPBE single point of a bulk crystal, in VASP (4 atoms): 369 s on 16 vCPUs (AMD EPYC).", "PBEsol bands with spin–orbit coupling of a film, in VASP, 2 runs (12 to 13 atoms): 3,889 to 7,611 s each on 16 vCPUs (AMD EPYC).", "PBEsol relaxation of a film, in VASP, which ended unfinished, 2 runs (13 atoms): 2,406 to 2,905 s each on 16 vCPUs (AMD EPYC).", "r²SCAN relaxation of a molecule, in VASP, 2 runs (2 atoms): 26 to 31 s each on 16 vCPUs (AMD EPYC).", "r²SCAN single point of a molecule, in VASP (2 atoms): 12 s on 16 vCPUs (AMD EPYC).", "PBEsol relaxation of a molecule, in VASP, 2 runs (2 atoms): 6 to 11 s each on 16 vCPUs (AMD EPYC, Intel Xeon).", "PBEsol single point of a molecule, in VASP (2 atoms): 7 s on 16 vCPUs (AMD EPYC).", "RPBE relaxation of a molecule, in VASP, 2 runs (2 atoms): 6 to 25 s each on 16 vCPUs (AMD EPYC).", "RPBE single point of a molecule, in VASP (2 atoms): 8 s on 16 vCPUs (AMD EPYC)."]}